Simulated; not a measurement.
{"formula": "NiCo2F6", "space_group": "P4_2/mnm", "property": "electric field gradients and quadrupole couplings", "method": {"name": "r²SCAN+U (U = 2.4 eV on Ni and 2.3 eV on Co)", "program": "our DFT code", "known_error": "In our tests on 74 crystals, none a known magnet or with a U, 83 quadrupole couplings lay typically 10% from the measured ones, but small ones can be far off, and in four salts with nearly degenerate d orbitals Fe's Mössbauer splittings were mostly 1.6 to 3 times too large."}, "notes": ["The gradients are for atoms at rest. Vzz is the tensor's principal value of largest size. A coupling is the size of eQVzz/h, for the isotope's tabulated quadrupole moment Q (Stone, IAEA, INDC(NDS)-0833, 2021). A site's number counts its element's sites in the structure's order.", "The gradient at Ni is less sure than the known error says. In our repeats of gradients over 0.3 × 10²¹ V/m² that passed our other checks, our DFT code's and VASP's sizes differed by over a quarter at 17 of 48 sites of Ni and 12 of 44 of Ir, against 4% of all others.", "The gradients are those of the magnetic state, whose order, uneven filling of the orbitals or slight distortion can give a site a gradient or an asymmetry that the structure's symmetry forbids. Where it makes a site's atoms differ, the largest is given. An NQR line leaves out the hyperfine field of that order, which would split it.", "The remaining notes are on the crystal's structure and ground state.", "In our tests on five chlorides and bromides, the gap in r²SCAN with a U was up to 1.5 eV too narrow. We have tested no fluoride, whose gap may be several eV too narrow.", "r²SCAN+U can choose the wrong magnetic order, or give one to a crystal that really has none."], "caution": "The crystal's structure or ground state is in some doubt; see the notes after the results.", "structure": {"cell": {"a": 4.683, "c": 9.443}, "sites": [["Ni", "2a", 0, 0, 0], ["Co", "4e", 0, 0, 0.3336], ["F", "4f", 0.3018, 0.3018, 0], ["F", "8j", 0.3048, 0.3048, 0.3359]], "relaxed_in": "r²SCAN+U (U = 2.4 eV on Ni and 2.3 eV on Co)", "starting_structure": "a calculated one from the Alexandria database"}, "values": {"sites": {"Ni": {"Vzz_1e21_V_per_m2": -1.32, "asymmetry": 0.12, "isotope": "61Ni", "quadrupole_coupling_size_MHz": 5.16, "highest_NQR_line_MHz": 2.59}, "Co": {"Vzz_1e21_V_per_m2": -9.89, "asymmetry": 0.1, "Vzz_axis": "along c", "isotope": "59Co", "quadrupole_coupling_size_MHz": 100, "highest_NQR_line_MHz": 21.5}, "F1": {"Vzz_1e21_V_per_m2": -8.32, "asymmetry": 0.58}, "F2": {"Vzz_1e21_V_per_m2": -7.63, "asymmetry": 0.45}}}, "ground_state": {"method": "r²SCAN+U", "program": "our DFT code", "energy_above_hull_meV_per_atom": 0, "magnetic_order": "antiferromagnetic"}, "notes_on_the_results": {"notes": ["By Löwdin's projections, Co's d orbitals hold 7.18 electrons, and dxy + dx²−y² − (dxz + dyz)/2 − dz² is −0.33, with z along the axis of Vzz. These counts move charge from anions to cations, so they compare only between sites with like neighbours, and to about 0.03 electron. A positive imbalance makes Vzz more positive, but uneven p orbitals, which aren't counted, often outweigh it.", "The remaining notes are on the crystal's structure and ground state.", "The electrons with a U may settle in several states, and this is the lowest that a search found in this cell."]}, "run_times": {"this_property": ["Our DFT code, r²SCAN+U single point with electric field gradients (18 atoms, 192 k-points, spin-polarised): 20 s on 16 vCPUs (AMD EPYC).", "Our DFT code, r²SCAN+U single point (18 atoms, 192 k-points, spin-polarised): 25 s on 16 vCPUs (AMD EPYC).", "Together these used 12 vCPU-minutes."]}}